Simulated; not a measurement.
{"formula": "Y3O3S", "space_group": "R-3", "property": "elastic stiffness", "method": {"name": "r²SCAN, from the stresses under strains of about 1% with the atoms relaxed, at 0 K", "program": "dft", "known_error": "In our tests of r²SCAN on semiconductors and insulators without moments, the bulk modulus was typically 6% from the measured one (167 crystals), and the shear modulus 4%, mostly too high (57)."}, "notes": ["The constants are the independent ones, in Voigt's notation, with x along a and y in the plane of a and b.", "The first three moduli are a polycrystal's, as Hill's means of Reuss's and Voigt's bounds, and they give the sound speeds and the Debye temperature. The hydrostatic bulk modulus is a single crystal's, in the limit of zero pressure. The minimum conductivity is Cahill's estimate of what vibrations alone would carry in the same solid fully disordered, at high temperature, and isn't the crystal's.", "An elastically stable crystal can still have unstable vibrations."], "structure": {"cell": {"a": 6.538, "c": 19.648}, "sites": [["Y", "18f", -0.0003, 0.3337, 0.427], ["O", "18f", 0.0009, 0.6695, 0.1228], ["S", "6c", 0, 0, 0.3332]], "relaxed_in": "r²SCAN", "starting_structure": "a calculated one from the Alexandria database"}, "values": {"bulk_modulus_GPa": 113, "shear_modulus_GPa": 61.2, "young_modulus_GPa": 155, "poisson_ratio": 0.27, "elastically_stable": true, "elastic_constants_GPa": {"C11": 201, "C12": 91.8, "C13": 65.8, "C33": 175, "C44": 68.1, "C14": 0.2, "C15": -4.5}, "density_g_per_cm3": 4.75, "hydrostatic_bulk_modulus_GPa": 112, "bulk_modulus_bounds_GPa": [112, 114], "shear_modulus_bounds_GPa": [60.6, 61.7], "universal_anisotropy_index": 0.11, "bulk_over_shear_modulus": 1.85, "young_moduli_along_x_y_z_GPa": [150, 150, 145], "linear_compressibilities_along_x_y_z_per_TPa": [2.56, 2.56, 3.79], "longitudinal_sound_speed_km_per_s": 6.4, "transverse_sound_speed_km_per_s": 3.59, "mean_sound_speed_km_per_s": 3.99, "debye_temperature_K": 460, "minimum_lattice_thermal_conductivity_W_per_m_K": 1.1}, "ground_state": {"method": "r²SCAN", "program": "dft", "energy_above_hull_meV_per_atom": 28, "magnetic_order": "none"}, "notes_on_the_results": {"notes": ["The remaining notes are on the crystal's structure and ground state.", "At its size, the gap in r²SCAN is typically 20 to 40% too narrow, by our tests, and can be under half the real one."]}, "run_times": {"this_property": ["r²SCAN relaxation in a fixed cell for the elastic constants, 5 runs (14 atoms, 245 k-points): from 11 s (2 steps) to 64 s (4 steps) on 16 vCPUs, summing to 2.8 min."]}}